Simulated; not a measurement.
{"formula": "La4NiAg3", "space_group": "Pmm2", "property": "relaxed structure and formation energy", "method": {"name": "r²SCAN", "program": "dft", "known_error": "On alloys and other crystals with few anions or none in our tests, it missed measured formation enthalpies by 0.05 eV per atom and volumes by 1.5% on average. Its competing phases and elements may have used any of our builds. Put on one zero, their energies agreed within 0.13 meV per atom in nine of ten, but about one magnetic run in fifty ended in another state."}, "notes": ["The hull is built from a list of measured and predicted phases of these elements, in the same method. Most of those were relaxed by a learned potential and then loosely by DFT, which in a few left the potential's cell as it was.", "In our tests the cohesive energies of 22 transition metals missed by 0.4 eV per atom on average, and a compound carries its elements' errors in proportion.", "The states at the Fermi level are averaged over about 0.1 eV.", "A label such as La1 counts that element's sites, in the structure's order.", "The formation energy is relative to double hcp La, ferromagnetic fcc Ni and fcc Ag.", "Our list of phases has no other structure of this formula, so none was compared."], "caution": "Some of these results are doubtful; see the notes after them.", "values": {"formation_energy_eV_per_atom": -0.241, "energy_above_hull_meV_per_atom": 29, "cohesive_energy_eV_per_atom": 3.86, "band_gap_eV": 0.0, "states_at_fermi_level_per_eV_per_atom": 0.89, "unenhanced_sommerfeld_coefficient_mJ_per_K2_per_mol_of_atoms": 2.1, "density_g_per_cm3": 7.12, "volume_Å3_per_atom": 27.32, "magnetic_order": "ferromagnetic", "kind_of_order_is_decided_in_this_method": false, "net_moment_μB_per_formula_unit": 0.36, "dimensions_of_bonding": 3, "is_polar": true, "nearest_neighbours_Å": {"La–Ni": 2.89, "Ni–Ag": 2.93, "Ag–Ag": 2.95, "La–Ag": 3.09}, "neighbours": {"La1": "1 Ni at 2.89 Å, 6 Ag at 3.32 Å and 6 La (4 at 3.84 and 2 at 4.03 Å)", "La2": "7 Ag (2 at 3.15, 1 at 3.19 and 4 at 3.26 Å) and 2 La at 4.03 Å", "La3": "2 Ni at 2.91 Å (88° apart), 5 Ag (4 at 3.20 and 1 at 3.47 Å) and 4 La (2 at 3.73 and 2 at 4.03 Å)", "La4": "3 Ag (2 at 3.09 and 1 at 3.15 Å), 4 Ni at 3.25 Å and 8 La (2 at 3.73, 4 at 3.84 and 2 at 4.03 Å)", "Ni": "7 La (1 at 2.89, 2 at 2.91 and 4 at 3.25 Å) and 2 Ag at 2.93 Å", "Ag1": "2 Ni at 2.93 Å and 7 La (2 at 3.09, 1 at 3.19 and 4 at 3.20 Å)", "Ag2 and Ag3": "2 Ag at 2.95 Å and 7 La at 3.15 to 3.47 Å"}, "lowest_mixture_of_other_formulas": [{"formula": "LaAg", "space_group": "Pnma", "share_of_atoms": 0.5, "formation_energy_eV_per_atom": -0.268, "structure_is_by_analogy": true}, {"formula": "La4Ni2Ag3", "space_group": "P2/m", "share_of_atoms": 0.352, "formation_energy_eV_per_atom": -0.289, "structure_is_by_analogy": true}, {"formula": "La12Ni6Ag", "space_group": "Im-3", "share_of_atoms": 0.148, "formation_energy_eV_per_atom": -0.23, "structure_is_from": "Alexandria"}], "energy_above_that_mixture_meV_per_atom": 29}, "structure": {"cell": {"a": 4.032, "b": 4.885, "c": 11.098}, "sites": [["La", "1a", 0, 0, 0], ["La", "1b", 0, 0.5, 0.3063], ["La", "1c", 0.5, 0, 0.5503], ["La", "1d", 0.5, 0.5, 0.8049], ["Ni", "1a", 0, 0, 0.7394], ["Ag", "1b", 0, 0.5, 0.594], ["Ag", "1c", 0.5, 0, 0.2375], ["Ag", "1d", 0.5, 0.5, 0.0884]], "relaxed_in": "r²SCAN", "before_relaxation": {"source": "a guess, made by putting other elements into a known structure and scaling its cell", "space_group": "Pmm2", "cell": {"a": 4.012, "b": 4.827, "c": 11.415}, "sites": [["La", "1a", 0, 0, 0], ["La", "1b", 0, 0.5, 0.2873], ["La", "1c", 0.5, 0, 0.5275], ["La", "1d", 0.5, 0.5, 0.784], ["Ni", "1a", 0, 0, 0.7335], ["Ag", "1b", 0, 0.5, 0.5698], ["Ag", "1c", 0.5, 0, 0.2369], ["Ag", "1d", 0.5, 0.5, 0.0622]]}}, "notes_on_the_results": {"notes": ["DFT reaches this structure both by itself and after a learned potential has taken the relaxation's first steps. No distortion of lower symmetry was looked for, except any that an order of spins or orbitals brings, so the crystal may be unstable against one.", "The magnetic order is undecided, since the lowest states are too close to rank with confidence. DFT often gives a metal weak moments that the real one lacks, so this one's may not be real."]}, "run_times": {"relaxation_and_ground_state": ["The learned potential PET-OMat, first guess at the structure, which DFT may not use (8 atoms): 11 s on 4 vCPUs (AMD EPYC).", "r²SCAN single point, 12 runs (8 atoms): from 17 s (168 k-points, light settings) to 2.0 min (168 k-points, spin-polarised, light settings) on 4 vCPUs, summing to 13 min.", "r²SCAN single point (8 atoms, 432 k-points, spin-polarised): 58 s on 16 vCPUs (AMD EPYC).", "r²SCAN relaxation (8 atoms, 192 k-points, spin-polarised, 5 steps): 50 s on 16 vCPUs (AMD EPYC).", "r²SCAN relaxation (8 atoms, 72 k-points, 6 steps): 32 s on 4 vCPUs (Intel Xeon).", "r²SCAN single point with band energies (8 atoms, 432 k-points, bands at 198 k-points, spin-polarised): 76 s on 16 vCPUs (AMD EPYC).", "Together these used 1.7 vCPU-hours."]}}